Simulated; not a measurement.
{"formula": "ZrVO4", "space_group": "I4_1/a", "property": "Bader charges", "method": {"name": "r²SCAN+U (U = 1 eV on V), with Bader's analysis of the density", "program": "our DFT code", "known_error": "In our tests on over 100 crystals, our DFT code's and VASP's mean charges of an element differed by 0.01 e in the median, and by about 0.3 e at most, in perchlorates, where our DFT code's match a calculation with all the electrons."}, "notes": ["A Bader charge is not an oxidation state: in a salt it's usually smaller, and in an alloy it also counts how the atoms share the space.", "Our own script averages the atoms' charges, and gives any maximum of the density on a bond between two like atoms of a non-metal or metalloid to those atoms.", "The remaining notes are on the crystal's structure and ground state.", "r²SCAN+U can choose the wrong magnetic order, or give one to a crystal that really has none.", "A U can give moments to a compound with one d electron that really has none, as it does the metal SrVO₃, and VO₂, whose ions really pair."], "caution": "The crystal's structure or ground state is in some doubt; see the notes after the results.", "structure": {"origin_choice": 2, "cell": {"a": 4.93, "c": 10.532}, "sites": [["Zr", "4a", 0, 0.25, 0.125], ["V", "4b", 0, 0.25, 0.625], ["O", "16f", 0.1773, 0.0194, 0.2927]], "relaxed_in": "r²SCAN+U (U = 1 eV on V)", "starting_structure": "a calculated one from the Alexandria database"}, "values": {"mean_charges_e": {"Zr": 2.72, "V": 2.19, "O": -1.23}, "mean_basin_volumes_Å3": {"Zr": 9.7, "V": 7.5, "O": 11.7}}, "ground_state": {"method": "r²SCAN+U", "program": "our DFT code", "energy_above_hull_meV_per_atom": 29, "magnetic_order": "ferromagnetic", "kind_of_order_is_decided_in_this_method": false}, "notes_on_the_results": {"notes": ["The remaining notes are on the crystal's structure and ground state.", "Another structure of this formula, one from Alexandria in space group P2/c, lies 23 meV per atom below the crystal.", "The magnetic order is undecided, since the lowest states are too close to rank with confidence.", "The gap depends on the order: in r²SCAN+U and on the same k-points, another state, with opposed spins and no net moment, has a gap that is 0.26 eV wider."]}, "run_times": {"this_property": ["Our DFT code, r²SCAN+U single point with Bader charges (12 atoms, 288 k-points, spin-polarised): 31 s on 4 vCPUs (AMD EPYC)."]}}